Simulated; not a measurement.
{"formula": "KDySe2", "space_group": "R-3m", "property": "refractive index and optical absorption", "method": {"name": "r²SCAN+rVV10 by independent particles, moved to HSE06's gap, without excitons, local fields, phonons or spin–orbit coupling", "program": "our DFT code", "known_error": "We have no test with 4f electrons held in the core, and in our tests on 54 other crystals with direct gaps over 1.2 eV, it missed the refractive index measured below the gap by 3% on average."}, "notes": ["The 4f electrons of Dy are held in the core, so every transition from or to them is missing, and the real crystal can absorb light below these onsets.", "The onsets share the error of HSE06's gap. In our tests on six semiconductors with 4f electrons in the core, HSE06's gap was narrower than the measured one, mostly an edge of absorption, by 0.35 eV on average and by up to 0.6.", "Coordinates of k are in the reciprocal axes of the conventional cell.", "The remaining notes are on the crystal's structure and ground state.", "Dy is calculated as trivalent, with its 4f electrons held in the core, so their moment and levels are left out. Its PAW file is pslibrary's, regenerated with an added f projector that was set by agreement with VASP.", "The gap in r²SCAN+rVV10 is usually too narrow, but the 4f levels that are left out, above all Pr's and Tb's, can really lie inside a wide gap, and make the real one narrower still."], "values": {"refractive_index_at_long_wavelengths": 2.27, "electronic_permittivity": 5.17, "refractive_index_at_589_nm": 2.41, "refractive_index_at_589_nm_by_polarisation": {"across c": 2.47, "along c": 2.3}, "birefringence_at_long_wavelengths": 0.123, "birefringence_at_589_nm": 0.168, "abbe_number": 12, "onset_of_direct_absorption_at_1_per_μm_eV": 3.58, "onset_above_band_gap_eV": 0.88, "onset_of_direct_absorption_at_10_per_μm_eV": 3.67, "direct_absorption_at_589_nm_per_μm": 0, "efficiency_of_an_ideal_solar_cell_0.5_μm_thick_by_direct_absorption_percent": 0.7}, "structure": {"cell": {"a": 4.166, "c": 22.655}, "sites": [["K", "3a", 0, 0, 0], ["Dy", "3b", 0, 0, 0.5], ["Se", "6c", 0, 0, 0.2359]], "relaxed_in": "r²SCAN+rVV10", "starting_structure": "a calculated one, made by putting other elements into a structure from the Materials Project or the Crystallography Open Database and relaxing it with the learned potential PET-OMat"}, "ground_state": {"method": "r²SCAN+rVV10", "program": "our DFT code", "energy_above_hull_meV_per_atom": 0, "magnetic_order_without_4f_moments": "none"}, "notes_on_the_results": {"notes": ["Every transition is moved up by 0.55 eV, which makes the least direct gap 3.58 eV, as in HSE06. The band gap in HSE06 is 2.70 eV, and without phonons nothing is absorbed between the two.", "The transition across r²SCAN+rVV10's least direct gap, at the zone-boundary point k = (0, 0.5, 1), is allowed: its Kane energy 2|p|²/m is 2.50 eV, as a mean over polarisations (3.8 across c and 0.00 along c). Another strong transition lies only 0.11 eV higher, and isn't counted.", "The polarisations' onsets lie close together: their spread, from where one reaches 1 per μm to where all do, is 0.06 eV.", "Up to 11 eV, the mean ε₂, smoothed by 0.1 eV, has peaks of 9.4 at 4.1 eV, 8.1 at 6.7 eV and 8.2 at 7.7 eV.", "Sunlight (AM1.5G) offers 4.0 mA/cm² above the band gap of 2.70 eV, of which a film 500 nm thick on a mirror, with no reflection at its front, absorbs 0.3 by direct transitions. With only the radiative loss of a perfect absorber with that gap, a film's efficiency would be 0.7%. With so indirect a gap a real film also absorbs with a phonon's help, as silicon does, and could be far more efficient."]}, "run_times": {"this_property": ["Our DFT code, HSE06 single point with band energies (4 atoms, 100 k-points, bands at 2 k-points): 23 s on 16 vCPUs (Intel Xeon 6975P-C).", "Our DFT code, r²SCAN+rVV10 single point with independent-particle optics (4 atoms, 196 k-points, 52 bands, k·p interpolation between the k-points): 43 s on 4 vCPUs (Intel Xeon).", "Our DFT code, r²SCAN+rVV10 single point with independent-particle optics (4 atoms, 196 k-points, 1 k-point for the optics, 15 empty bands): 16 s on 4 vCPUs (Intel Xeon).", "Together these used 10 vCPU-minutes."]}}